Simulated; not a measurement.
{"formula": "CsRb2Np3O12", "space_group": "R-3m", "property": "orbital make-up of the electronic states", "method": {"name": "r²SCAN, with Löwdin's projections of the states", "program": "our DFT code", "known_error": "In our tests on 61 crystals, our DFT code and VASP agreed within 0.05 eV on a centre and 1 point on a share nine times in ten, but another choice of orbitals often changes a share by 10 to 60% of itself, and typically moves a centre by 0.1 eV, or by 0.3 for an early metal's d and 0.7 for a metal's p."}, "notes": ["Our DFT code projects the states on free atoms' orbitals, made orthogonal by Löwdin's method, and our own script averages over energy, so counts and shares are approximate.", "A shell's centre is the mean energy of the middle 80% of its filled states, over all its element's atoms, and its marks are the means around their 10% and 90% points. Its count includes its share of the bonds, so a formally empty shell has one too.", "What a shell has below the lowest energy that is counted, as in the 2s bands of N, O and F, is left out, so its count can be short.", "Energies are from the valence-band top, and states are counted down to −12 eV, or −17 for Cs 5p and Rb 4p. A shell may have gaps between its marks, so its centre is a mean and needn't be a level. Weight in a distant band can pull a mark far out, and the centre too.", "In reality the 5f states of Np are much changed by spin–orbit coupling and by correlation, which are left out, so their figures are only a rough guide.", "The shares of the highest filled and the lowest empty state are means over any states that are degenerate with them. Those within 0.3 eV can differ, since a flatter band nearby can outweigh that state.", "The rest of the states lies in shells that aren't named, such as most elements' outer s, or in no orbital, as between the atoms. Most metals' empty p shells aren't projected on, so their neighbours' counts and shares take in part of that weight.", "The empty d shell of Cs isn't projected on, so the other atoms' shares take in part of that weight.", "The d shell of Np is wide enough to take in part of the neighbours' states, so its weight in the filled states can be too high.", "These states are calculated without spin–orbit coupling, which would split Cs 5p and Rb 4p.", "The remaining notes are on the crystal's structure and ground state.", "Where empty 5f levels set the gap, that in r²SCAN can be far narrower than a hybrid functional's, and we haven't tested it against measurement.", "With spin–orbit coupling a gap in r²SCAN is usually too narrow, so it needn't be nearer the real one than the gap without."], "values": {"filled_shells": {"Cs 5p": {"electrons_per_atom": 5.9, "centre_eV": -6.25, "lower_mark_eV": -6.5, "upper_mark_eV": -4.1}, "Rb 4p": {"electrons_per_atom": 6.0, "centre_eV": -9.34, "lower_mark_eV": -9.4, "upper_mark_eV": -9.2}, "Np 6d": {"electrons_per_atom": 1.7, "centre_eV": -3.41, "lower_mark_eV": -4.5, "upper_mark_eV": -2.2}, "Np 5f": {"electrons_per_atom": 3.5, "centre_eV": -2.16, "lower_mark_eV": -3.2, "upper_mark_eV": -0.6}, "O 2p": {"electrons_per_atom": 4.4, "centre_eV": -2.29, "lower_mark_eV": -3.9, "upper_mark_eV": -0.5}}, "shares_within_0.3_eV_of_the_valence_band_top_percent": {"O 2p": 77, "Np 5f": 15, "the rest": 8}, "shares_within_0.3_eV_of_the_conduction_band_bottom_percent": {"Np 5f": 99, "O 2p": 1}, "shares_of_the_highest_filled_state_percent": {"O 2p": 73, "Np 5f": 17, "the rest": 10}, "shares_of_the_lowest_empty_state_percent": {"Np 5f": 99}}, "structure": {"cell": {"a": 7.967, "c": 18.624}, "sites": [["Cs", "3a", 0, 0, 0], ["Rb", "6c", 0, 0, 0.3891], ["Np", "9d", 0.5, 0, 0.5], ["O", "18h", 0.1287, 0.8713, 0.1446], ["O", "18h", 0.1319, 0.8681, 0.7397]], "relaxed_in": "r²SCAN", "starting_structure": "a calculated one from the Alexandria database"}, "ground_state": {"method": "r²SCAN", "program": "our DFT code", "energy_above_hull_meV_per_atom": 53, "magnetic_order": "none"}, "notes_on_the_results": {"notes": ["The highest energy at which Cs 5p holds most of the states is −6.21 eV, and the next band begins 1.95 eV above that. The highest energy at which Rb 4p holds most of the states is −9.16 eV, and the next band begins 2.55 eV above that."]}, "run_times": {"this_property": ["Our DFT code, r²SCAN single point with density of states (18 atoms, 4×4×4 k-mesh, 9×9×9 k-mesh for the density of states): 36 s on 16 vCPUs (Intel Xeon)."]}}